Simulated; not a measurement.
{"material": "amorphous Hf₅₄Sr₂₅Nb₂₁ oxide", "family": "amorphous high-κ oxides", "design": {"base": "Hf", "second": "Sr", "second_percent": 25, "third": "Nb", "third_percent": 21, "fourth": null, "fourth_percent": 0, "nitrogen": 0}, "nominal_atomic_percent": {"Hf": 18.91, "Nb": 7.36, "O": 64.97, "Sr": 8.76}, "method": "The learned potential PET-MAD-S 1.6 cooled 6 melts of about 102 atoms (starting temperature 4300 to 4500 K) at 94 to 98 K/ps, with its pressure corrected to DFT's, to 45% of their starting temperature, and then to 300 K in a few ps. r²SCAN+rVV10 then relaxed each glass's atoms and volume at 0 K. Springs kept the hot anions from pairing. So fast a quench leaves more disorder than a real glass has, and the composition may really crystallise or unmix. VASP then calculated the cells in r²SCAN+rVV10 at one k-point, without spin. A cell counts as relaxed if no force is over 0.15 eV/Å. A learned potential proposes how the ions follow a strain or a field, and directions in which it slides are pinned. That can leave one cell's modulus a fifth too high. The moduli are Voigt's averages, an upper bound. Neighbours are counted within 1.32 times the cation's usual distance to its three nearest anions, and their means are over the cations. The mean bond length averages each kind of bond's median. The formation energy is from the elements' crystals and molecules, whose runs had their own cutoff and k-meshes, with no correction. The electrons' responses are plain r²SCAN's. The spectrum is of independent electrons on a finer mesh, with the empty bands raised by HSE06's shift. Tauc's line is fitted where α is 30,000 to 200,000 per cm, and no gap is given where it ends well below the cells' lowest transitions. The index is at 633 nm, from ε∞ in a finite field, with that spectrum's dispersion.", "check_against_measurements": {"summary": "Against measurements on dense films and bulk glasses of oxides and oxynitrides, this method's mean error, and its root-mean-square error in a change, were: density 1% low and 5% (45 cases); Young's modulus 18% low and 21% (29 cases); index 1% high and 3% (34 cases); dielectric constant κ 3% low and 37% (76 cases); Tauc gap 13% low and 23% (31 cases, and 1 with no value). Over amorphous materials of all sorts, they were 1% high and 2% for 50 bond lengths, and 1% high and 13% for 53 coordination numbers. No formation energy or thermal conductivity was compared.", "properties": {"density": {"bar": "met", "least_change_taken_as_resolved": "12%"}, "Young's modulus": {"bar": "missed, with an error in a change of 21% (23% among films), against a bar of 11% and 64% for predicting no change", "least_change_taken_as_resolved": "26%"}, "refractive index": {"bar": "missed, with an error in a change of 4.1% among films, against a bar of 3.5% and 19% for predicting no change", "least_change_taken_as_resolved": "7%"}, "dielectric constant κ": {"bar": "missed, with an error in a change of 37% (45% among films), against a bar of 15% and 90% for predicting no change", "least_change_taken_as_resolved": "57%"}, "Tauc gap": {"bar": "missed, with an error in a change of 23%, against a bar of 9% and 39% for predicting no change", "least_change_taken_as_resolved": "26%"}, "mean bond length": {"bar": "missed, with an error in a change of 2.7% among films, against a bar of 2% and 22% for predicting no change", "least_change_taken_as_resolved": "4%"}, "mean coordination number": {"bar": "missed, with an error in a change of 13% (15% among films), against a bar of 10% and 69% for predicting no change", "least_change_taken_as_resolved": "17%"}}}, "density_g_per_cm3": {"mean": 6.924, "standard_error": 0.059, "cells": 6}, "youngs_modulus_gpa": {"mean": 85.77, "standard_error": 5.067, "cells": 6}, "refractive_index": {"mean": 1.991, "standard_error": 0.013, "cells": 4}, "static_dielectric_constant": {"mean": 16.81, "standard_error": 0.149, "cells": 4}, "tauc_gap_ev": {"mean": 4.748, "standard_error": 0.104, "cells": 4}, "mean_coordination": {"mean": 6.182, "standard_error": 0.05, "cells": 6}, "mean_bond_length_angstrom": {"mean": 2.201, "standard_error": 0.006, "cells": 6}, "formation_energy_ev_per_atom": {"mean": -3.463, "standard_error": 0.007, "cells": 6}, "reuss_lower_bound_on_youngs_modulus_gpa": 72.522, "neighbours": {"Hf": {"O": {"number": 6.096, "median_distance_angstrom": 2.089}}, "Nb": {"O": {"number": 5.37, "median_distance_angstrom": 1.943}}, "O": {"Hf": {"number": 1.761, "median_distance_angstrom": 2.089}, "Nb": {"number": 0.621, "median_distance_angstrom": 1.943}, "Sr": {"number": 0.942, "median_distance_angstrom": 2.581}}, "Sr": {"O": {"number": 7.075, "median_distance_angstrom": 2.581}}}, "spectrum": {"note": "Near and below the gap it includes the defect states that so fast a quench leaves.", "photon_energy_ev": [3.7, 4.2, 4.7, 5.2, 5.7, 6.2, 6.7, 7.2, 7.7], "epsilon_2": [0.0, 0.0, 0.037, 0.265, 0.954, 1.938, 2.815, 3.402, 4.162]}, "notes_on_the_results": {"remarks": ["HSE06's highest filled and lowest empty levels at Γ, which may be a defect's, lie 4.38, 4.36, 4.49, 4.70 eV apart in the cells. It puts the six levels on each side of the gap 1.11 eV further apart, on average, than r²SCAN does.", "Tauc's line is fitted to the cells' mean r²SCAN spectrum of independent electrons, raised by that much, where α is 30,000 to 200,000 cm⁻¹. α first reaches 10,000 cm⁻¹ at 4.95 eV and 100,000 cm⁻¹ at 5.65 eV.", "The cells' own indices are 2.031, 1.976, 1.979, 1.979, and those cells' mean density is 6.888 g/cm³."]}, "run_times": ["melt and quench on the learned potential PET-MAD-S 1.6 (with VASP's single points, to correct its pressure), 6 runs (99 to 103 atoms): 7,680 to 11,739 s each on 4 vCPUs (AMD EPYC).", "r²SCAN+rVV10 relaxation in VASP, 6 runs (99 to 103 atoms): 379 to 6,124 s each on 16 vCPUs (AMD EPYC, Intel Xeon).", "r²SCAN response to a field in VASP, 4 runs (99 to 103 atoms): 1,196 to 3,044 s each on 16 vCPUs (AMD EPYC, Intel Xeon).", "r²SCAN+rVV10 force constants in VASP, 4 runs (99 to 103 atoms): 900 to 1,070 s each on 16 vCPUs (AMD EPYC, Intel Xeon).", "r²SCAN+rVV10 elastic constants in VASP, 6 runs (99 to 103 atoms): 1,182 to 3,191 s each on 16 vCPUs (AMD EPYC, Intel Xeon).", "HSE06 levels in VASP, 4 runs (99 to 103 atoms): 307 to 427 s each on 16 vCPUs (AMD EPYC, Intel Xeon).", "r²SCAN optical spectrum in VASP, 4 runs (99 to 103 atoms): 639 to 1,427 s each on 16 vCPUs (AMD EPYC, Intel Xeon)."]}